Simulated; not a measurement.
{"formula": "RbNaTeBr6", "space_group": "P312", "property": "relaxed structure and formation energy", "method": {"name": "r²SCAN+rVV10", "program": "dft"}, "notes": ["A learned potential took the relaxation's first steps, and DFT finished it. No distortion of lower symmetry was looked for, except any that an order of spins or orbitals brings, so the crystal may be unstable against one.", "The values with spin–orbit coupling rest on a further run, with no atom moved. All the others leave it out.", "The hull is built from a list of measured and predicted phases of these elements, in the same method. Most of those were relaxed by a learned potential and then loosely by DFT, which in a few left the potential's cell as it was.", "Our list of phases has no other structure of this formula, so none was compared.", "The gap of a halide in r²SCAN+rVV10 is typically 25 to 35% too narrow, by our tests.", "With spin–orbit coupling a gap in r²SCAN+rVV10 is usually too narrow, so it needn't be nearer the real one than the gap without."], "structure": {"cell": {"a": 7.349, "c": 7.115}, "sites": [["Rb", "1a", 0, 0, 0], ["Na", "1d", "1/3", "2/3", 0.5], ["Te", "1f", "2/3", "1/3", 0.5], ["Br", "6l", 0.382, 0.0201, 0.7245]], "relaxed_in": "r²SCAN+rVV10", "before_relaxation": {"source": "a calculated one from the Alexandria database", "space_group": "P312", "cell": {"a": 7.516, "c": 7.536}, "sites": [["Rb", "1a", 0, 0, 0], ["Na", "1d", "1/3", "2/3", 0.5], ["Te", "1f", "2/3", "1/3", 0.5], ["Br", "6l", 0.3827, 0.0257, 0.7122]]}}, "values": {"formation_energy_eV_per_atom": -1.051, "energy_above_hull_meV_per_atom": 55, "cohesive_energy_eV_per_atom": 2.53, "band_gap_eV": 2.8, "gap_is_direct": true, "least_direct_gap_eV": 2.8, "density_g_per_cm3": 3.57, "volume_Å3_per_atom": 36.98, "magnetic_order": "none", "formation_energy_with_spin_orbit_eV_per_atom": -1.044, "band_gap_with_spin_orbit_eV": 2.45, "least_direct_gap_with_spin_orbit_eV": 2.47, "dimensions_of_bonding": 3, "is_polar": false, "nearest_neighbours_Å": {"Te–Br": 2.72, "Na–Br": 2.91, "Rb–Br": 3.37}, "neighbours": {"Rb": "6 Br at 3.37 Å [RbBr₆ octahedron, angles 88 to 94°]", "Na": "6 Br at 2.91 Å [NaBr₆ octahedron, angles 79 to 97°]", "Te": "6 Br at 2.72 Å [TeBr₆ octahedron, angles 86 to 97°]", "Br": "1 Te at 2.72 Å, 1 Na at 2.91 Å and 1 Rb at 3.37 Å"}, "lowest_mixture_of_other_formulas": [{"formula": "Na2TeBr6", "space_group": "R-3", "share_of_atoms": 0.5, "formation_energy_eV_per_atom": -1.024, "structure_is_from": "our own calculations"}, {"formula": "Rb2TeBr6", "space_group": "I4/m", "share_of_atoms": 0.5, "formation_energy_eV_per_atom": -1.188, "structure_is_from": "the Materials Project"}], "energy_above_that_mixture_meV_per_atom": 55}, "notes_on_the_results": {"notes": ["Through its 6 Br, Na shares edges with 3 Te. Through its 6 Br, Te shares edges with 3 Na. That count leaves out Rb.", "The formation energy is relative to bcc Rb, bcc Na, trigonal Te and solid Br₂.", "No moments survive from a start with parallel spins.", "The band gap is direct, at a point near k = (0.33, 0.33, 0.25). The valence bands are as high at A, to within 0.01 eV. Here k is in the reciprocal axes of the conventional cell."], "on_the_method": {"known_error": "On compounds with a large volume per atom in our tests, it missed measured formation enthalpies by 0.06 eV per atom and volumes by 1.7% on average. Its competing phases and elements may have used any of our builds. Put on one zero, their energies agreed within 0.13 meV per atom in nine of ten, but about one magnetic run in fifty ended in another state."}}, "run_times": {"relaxation_and_ground_state": ["The learned potential PET-MAD, first guess at the structure, which DFT may not use (9 atoms): 14 s on 4 vCPUs (Intel Xeon).", "r²SCAN+rVV10 single point, 2 runs (9 atoms): 6 s (3×3×3 k-mesh) and 18 s (48 k-points, spin-polarised) on 4 vCPUs (Intel Xeon).", "r²SCAN+rVV10 relaxation, 2 runs (9 atoms): 10 s (36 k-points, 2 steps) and 18 s (48 k-points, 7 steps) on 4 vCPUs (Intel Xeon).", "r²SCAN+rVV10 relaxation (9 atoms, 150 k-points, 2 steps): 6 s on 16 vCPUs (Intel Xeon).", "r²SCAN+rVV10 single point with band energies, 3 runs (9 atoms, 36 k-points): from 21 s (bands at 34 k-points) to 29 s (bands at 18 k-points) on 4 vCPUs (Intel Xeon), summing to 73 s.", "r²SCAN+rVV10+SOC single point with band energies, 2 runs (9 atoms, 3×3×3 k-mesh): 12 s (bands at 11 k-points) and 17 s (with a search for the band edges over many further k-points) on 16 vCPUs.", "Together these used 19 vCPU-minutes."]}}